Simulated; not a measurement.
{"formula": "SmAu2Si2", "space_group": "I4/mmm", "property": "electric field gradients and quadrupole couplings", "method": {"name": "r²SCAN", "program": "our DFT code", "known_error": "These runs use's own PAW data, which differ from the ground state's."}, "notes": ["The gradients are for atoms at rest. Vzz is the tensor's principal value of largest size. A coupling is the size of eQVzz/h, for the isotope's tabulated quadrupole moment Q (Stone, IAEA, INDC(NDS)-0833, 2021).", "Spin–orbit coupling is left out, which can move the gradients at and beside Au. In our tests it moved some heavy elements' by next to nothing, and Bi's in Bi₂Se₃ by over half.", "In our tests on five metals of lanthanides with 4f in the core, each relaxed in both codes, our DFT code's and VASP's gradients at atoms other than the lanthanide and Pt differed by up to a quarter, and small ones and their asymmetries by more.", "Any hyperfine field from the 4f moments of Sm is left out.", "The remaining notes are on the crystal's structure and ground state.", "Sm is calculated as trivalent, with its 4f electrons held in the core, so their moment and levels are left out. Its PAW file is pslibrary's, regenerated with an added f projector that was set by agreement with VASP.", "The ground state's values with spin–orbit coupling are our DFT code's without it, plus the changes that VASP finds in r²SCAN, since our DFT code can't add it with our PAW files that hold 4f electrons in the core."], "caution": "Some of these results are doubtful; see the notes after them.", "structure": {"cell": {"a": 4.28, "c": 10.207}, "sites": [["Sm", "2a", 0, 0, 0], ["Au", "4d", 0, 0.5, 0.25], ["Si", "4e", 0, 0, 0.3866]], "relaxed_in": "r²SCAN", "starting_structure": "a calculated one from the Materials Project"}, "values": {"sites": {"Sm": {"Vzz_1e21_V_per_m2": null}, "Au": {"Vzz_1e21_V_per_m2": -11.9, "asymmetry": 0.0, "Vzz_axis": "along c", "isotope": "197Au", "quadrupole_coupling_size_MHz": 158, "highest_NQR_line_MHz": 79.0}, "Si": {"Vzz_1e21_V_per_m2": 0.28, "asymmetry": 0.0}}}, "ground_state": {"method": "r²SCAN", "program": "our DFT code", "energy_above_hull_meV_per_atom": 0, "magnetic_order_without_4f_moments": "none"}, "notes_on_the_results": {"notes": ["In 10²¹ V/m², Vzz comes out as +0.01 (asymmetry 0.00) at Sm. That isn't given as a value, since the 4f electrons are frozen as a round shell, which leaves out their own gradient.", "By Löwdin's projections in our DFT code, Au's d orbitals hold 9.59 electrons, and dxy + dx²−y² − (dxz + dyz)/2 − dz² is +0.03, with z along the axis of Vzz. These counts move charge from anions to cations, so they compare only between sites with like neighbours, and to about 0.03 electron. A positive imbalance makes Vzz more positive, but uneven p orbitals, which aren't counted, often outweigh it.", "The gradient at Au is less sure than the known error says. Those of linear gold(I) were 11 to 38% too small, and those of square-planar gold(III) up to 1.9 mm/s off, most of all where the measured one is near zero.", "At Si, a coarser mesh of k-points may change the gradient by up to a quarter, or by 0.04 × 10²¹ V/m² where it is small."]}, "run_times": {"this_property": ["Our DFT code, r²SCAN single point with electric field gradients (5 atoms, 4,608 k-points): 62 s on 4 vCPUs (Intel Xeon).", "Our DFT code, r²SCAN single point with electric field gradients on a coarser k-mesh as a check (5 atoms, 2,025 k-points): 9 s on 4 vCPUs (Intel Xeon).", "Our DFT code, r²SCAN single point (5 atoms, 972 k-points): 11 s on 4 vCPUs (AMD EPYC).", "Together these used 5.5 vCPU-minutes."]}}